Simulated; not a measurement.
{"step": "CH2N* → HCN* + H*", "face": "NiSi(111)", "about": "Part of a network of reactions for the thermal atomic layer deposition of NiSi on itself. The slab was cut from the crystal at rev-vdW-DF2's lattice (a = 5.156, b = 3.364, c = 5.600 Å), and is 8.2 Å thick, with its lowest 57% of atoms held and Ni and Si outermost. In rev-vdW-DF2 it had the lowest surface energy, by only 1 to 3%, of 39 endings of 9 low-index faces that aren't polar, each in its smallest cell, at chemical potentials midway between those of the film's equilibria with its two neighbouring solids. In rev-vdW-DF2's tests of this slab with Cl, CO and an adatom, a finer k-mesh than the energies' moved an energy of adsorption by up to 0.01 eV (0.8%), a wider cell (where the site was the same) by 0.009 eV (0.7%), and more held layers by 0.03 eV (2.3%), where the percentages are of those energies' mean size.", "method": "Plane-wave PAW DFT in our DFT code. rev-vdW-DF2 made the structures and vibrations, from starts that learned potentials proposed, and r²SCAN+rVV10, optB88-vdW and RPBE are single points on those structures. optB88-vdW is close kin to rev-vdW-DF2, so their agreement shows little, and RPBE has no dispersion, so it binds large fragments too weakly. A star marks what is adsorbed. Each fragment is alone in its cell on a clean face, where a film that grows is crowded and rough. Energies are electronic, with no zero-point energy unless they say so. The slab is Ni42Si48, with its lowest 51 atoms held, in a cell of 1.16 nm² by 25 Å, with a dipole correction. Its k-mesh is 2×2 shifted for structures and 3×3 shifted for energies, which are extrapolated from a Gaussian smearing of 0.2 eV. Each energy had a search for lower electronic states. rev-vdW-DF2's also tested for a magnet, and the other methods have spin only where it found one. Wavenumbers are with the slab held still, so by the reduced mass the stretch of a bond to one of its atoms is too low, by up to about half where that atom is much the lighter. Reactants and products are each at their lowest found, and apart, from runs that aren't among those timed here. Atoms count as bonded within 1.22 times the sum of their covalent radii plus 0.1 Å, and hollows of different stacking aren't told apart.", "search": "The learned potential PET-MAD began 18 scans and 40 guesses with the bonds half made, and refined the lowest, which it also tried at 24 other places. Another learned potential climbed from 32 copies of the lowest tops. DFT tried 4 of the lowest paths, and a lower one may exist. Moves between sites and conformers are taken to be faster than the step. One calculator jumped between all these structures, which is the likely cause of any warning on its trajectory's energy.", "known_errors": ["Against 15 barriers of small molecules on Ru, Rh, Ir and NiAl, derived from measurements (three are those of functionals that match molecular beams, one of them RPBE), the mean absolute error was 0.41 eV (46% of the mean size) in rev-vdW-DF2, 0.50 (55%) in r²SCAN+rVV10, 0.35 (39%) in optB88-vdW and 0.16 (18%) in RPBE. On average rev-vdW-DF2 put the 7 from the gas 0.56 eV (77%) too low, the 5 splittings on the surface 0.29 eV (31%) too low and the 3 recombinations 0.28 eV (22%) too high. In rev-vdW-DF2, 29 differences between them of over 0.2 eV (0.87 on average) were 58% off, and 86% had the right sign. So rev-vdW-DF2 missed our pass mark (0.2 eV and 25%, with differences under 50% off and 85% right in sign). RPBE met it. Trends between faces are barely tested. No measured case had a halogen, a precursor or a large ligand, or was on Mo or a silicide.", "A random 162 steps were searched again on PET-MAD alone, about three times as hard and from another seed. In rev-vdW-DF2 its top was over 0.1 eV lower (about 14% of a typical barrier) in 24, and that much higher in 11. Only 10 of the lower ones were converged saddles that lead to the products, and those were at most 0.5 eV lower.", "As a test of the program alone, VASP made r²SCAN+rVV10 single points on the same structures for 1099 steps of smaller fragments without spin. Its barriers differed from our DFT code's by a mean 0.004 eV (0.6% of their mean size), and by at most 0.03."], "outcome": "The top is a saddle that was converged on DFT's forces, with a negative curvature along its mode. DFT relaxations from its two sides gave the structures before and after it. Those could stop at 0.05 eV/Å, so either may be a shelf and no true minimum.", "top_above_the_reactants_eV": {"rev-vdW-DF2": 1.41, "r²SCAN+rVV10": 1.5, "optB88-vdW": 1.43, "RPBE": 1.39, "range": "0.11 eV, 8% of their mean size (0.09 eV without RPBE)"}, "reaction_energy_eV": {"rev-vdW-DF2": -0.06, "r²SCAN+rVV10": -0.13, "optB88-vdW": -0.04, "RPBE": 0.08, "range": "0.21 eV, of values near zero (0.09 eV without RPBE)", "signs": "differ, but only by RPBE's"}, "rates": {"about": "By transition-state theory, at kT/h over the highest in free energy of the top and the two sides, with no tunnelling, diffusion or count of equivalent paths. Where two fragments meet, a constant is per site, and is to be multiplied by both coverages. The adsorbate's atoms vibrate harmonically on a rigid slab, with imaginary modes and those under 50 cm⁻¹ raised to that, which understates the entropy of what is loosely bound.", "°C": [200, 300, 400], "forward": {"rev-vdW-DF2_zero_point_change_to_the_top_eV": -0.18, "rev-vdW-DF2_prefactor_over_the_top_at_300_°C_per_s": "1.3e+13", "log10_rate_constant_per_s": {"rev-vdW-DF2": [-0.1, 2.3, 3.9], "r²SCAN+rVV10": [-1.1, 1.4, 3.2], "optB88-vdW": [-0.3, 2.1, 3.8], "RPBE": [0.1, 2.4, 4.1], "range": [1.2, 1.0, 0.9], "range_without_RPBE": [1.0, 0.9, 0.7]}}, "backward": {"rev-vdW-DF2_zero_point_change_to_the_top_eV": -0.06, "rev-vdW-DF2_prefactor_over_the_top_at_300_°C_per_s": "1.5e+13", "log10_rate_constant_per_s": {"rev-vdW-DF2": [-1.9, 0.7, 2.6], "r²SCAN+rVV10": [-3.7, -0.7, 1.4], "optB88-vdW": [-1.9, 0.7, 2.6], "RPBE": [-0.2, 2.2, 3.9], "range": [3.5, 2.9, 2.5], "range_without_RPBE": [1.8, 1.4, 1.2]}}}, "in_rev-vdW-DF2": {"apart": {"CH2N*": "C to 1 Si; N to 2 Si", "HCN*": "C to 1 Ni and 1 Si; N to 2 Si", "H*": "H to 1 Si"}, "along_the_path": {"before": {"eV_against_the_top_on_the_structures_mesh": -0.77, "parting_C1–H3_Å": 1.1, "bonded": "C to 1 Si; N to 2 Si"}, "top": {"eV_against_the_top_on_the_structures_mesh": 0.0, "parting_C1–H3_Å": 1.37, "bonded": "C to 1 Si; H to 1 Si; N to 1 Si"}, "after": {"eV_against_the_top_on_the_structures_mesh": -0.66, "parting_C1–H3_Å": 2.89, "bonded": "C to 1 Si; H to 1 Si; N to 1 Si"}}, "at_the_top": {"bonds_to_the_slab_Å": {"C1–Si(s)": [1.96], "H3–Si(s)": [1.76], "N4–Si(s)": [1.72]}, "own_bonds_Å": {"C1–H2": 1.1, "C1–H3": 1.37, "C1–N4": 1.34}, "bader_charge_e": -1.63, "bader_charges_e": {"C1": -0.06, "H2": 0.06, "H3": -0.17, "N4": -1.46}, "work_function_eV": {"clean": 4.92, "with_it": 4.97}, "largest_move_of_a_slab_atom_Å": 0.41, "wavenumbers_cm-1": "692i 220 261 426 497 587 826 970 1120 1225 1374 2929", "structure_Å": "C1 0.00 0.00 1.43; H2 -0.37 0.38 2.39; H3 1.16 0.72 1.28; N4 0.23 -1.31 1.31; Si(s) -0.80 0.62 -0.25; Si(s) 2.36 1.04 0.04; Si(s) 0.92 -1.88 -0.15"}}, "run_times": ["a search for a fragment's poses with the learned potential PET-MAD (94 atoms): 259 s on 16 vCPUs (AMD EPYC).", "a search for a step's saddles with the learned potential PET-MAD (94 atoms): 1,473 s on 16 vCPUs (AMD EPYC).", "rev-vdW-DF2 search for a saddle and its ends in our DFT code, with the learned potential PET-MAD choosing the steps, 2 runs (94 atoms): 514 to 1,120 s each on 16 vCPUs (AMD EPYC).", "rev-vdW-DF2 relaxation of a slab in our DFT code (90 atoms): 40 s on 16 vCPUs (AMD EPYC).", "rev-vdW-DF2 single point on a slab in our DFT code, with a search for lower electronic states, 3 runs (90 to 94 atoms): 27 to 435 s each on 16 vCPUs (AMD EPYC).", "r²SCAN+rVV10 single point on a slab in our DFT code, with a search for lower electronic states, 2 runs (90 to 94 atoms): 126 to 192 s each on 16 vCPUs (AMD EPYC).", "optB88-vdW single point on a slab in our DFT code, with a search for lower electronic states, 2 runs (90 to 94 atoms): 44 to 47 s each on 16 vCPUs (AMD EPYC).", "RPBE single point on a slab in our DFT code, with a search for lower electronic states, 2 runs (90 to 94 atoms): 29 to 65 s each on 16 vCPUs (AMD EPYC).", "searches for saddles and their ends with a learned potential, and not DFT (94 atoms): 15 s on one shared H100.", "rev-vdW-DF2 force constants of an adsorbate by finite differences in our DFT code (94 atoms): 480 s on 16 vCPUs (AMD EPYC)."]}